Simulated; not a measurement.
{"formula": "Ca6MgGa2", "space_group": "Immm", "property": "magnetic ground state among collinear orders", "method": {"name": "r²SCAN", "program": "dft", "known_error": "On metals with no moment on V to Ni or in an f shell in our tests, it told rightly whether a magnet has a net moment or is an antiferromagnet in 4 of 7, gave moments to 7 of 18 that have no magnetic order, and made weak magnets' moments several times too large. Its competing phases and elements may have used any of our builds. Put on one zero, their energies agreed within 0.13 meV per atom in nine of ten, but about one magnetic run in fifty ended in another state."}, "notes": ["The moments are spins alone, and a site's is that within a sphere whose radius is about 0.4 of its atom's shortest bond.", "A label such as Ca1 counts that element's sites, in the structure's order.", "The polarisation is averaged over about 0.1 eV."], "caution": "Some of these results are doubtful; see the notes after them.", "structure": {"cell": {"a": 10.116, "b": 10.189, "c": 11.45}, "sites": [["Ca", "8l", 0, 0.1979, 0.2495], ["Ca", "8m", 0.3231, 0, 0.3386], ["Ca", "8n", 0.2899, 0.1851, 0], ["Mg", "2a", 0, 0, 0], ["Mg", "2c", 0.5, 0.5, 0], ["Ga", "4g", 0, 0.2984, 0], ["Ga", "4j", 0.5, 0, 0.1163]], "relaxed_in": "r²SCAN", "starting_structure": "a calculated one from the Alexandria database"}, "values": {"magnetic_order": "ferromagnetic", "kind_of_order_is_decided_in_this_method": true, "net_moment_μB_per_formula_unit": 1.01, "magnetisation_T": 0.04, "site_moments_μB": {"Ca1": 0.04, "Ca2": 0.05, "Ca3": 0.03, "Mg1": 0.07, "Mg2": -0.14, "Ga2": -0.05}, "spin_polarisation_at_fermi_level_percent": 74, "list_of_orders": [{"order": "parallel spins", "energy_meV_per_magnetic_atom": 0}, {"order": "no moments", "energy_meV_per_magnetic_atom": 165}]}, "ground_state": {"method": "r²SCAN", "program": "dft", "energy_above_hull_meV_per_atom": 33}, "notes_on_the_results": {"notes": ["By their coarse meshes of k-points, the list's energies can be several meV off.", "DFT often gives a metal weak moments that the real one lacks, so this one's may not be real.", "This is the lowest state found from four collinear starts. The list's distances and energies, per magnetic atom, are from rougher runs with fewer k-points, on the structure relaxed from parallel spins. With the two compared states relaxed and with the full k-points, the best other state lies 158 meV per magnetic atom higher. Most of the moment lies outside the spheres of the atoms that count as magnetic, so these energies aren't couplings between those atoms' spins. The atoms that count as magnetic here are half of the Mg."]}}